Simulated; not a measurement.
{"formula": "K4P2O6·4H2O", "space_group": "Cc", "property": "effective masses", "method": {"name": "r²SCAN without spin–orbit coupling or phonons, as the bare bands' conductivity masses, averaged over each edge's carriers at 300 K", "program": "The DFT code and BoltzTraP2 26.3.1", "known_error": "We have no test on bands as narrow as its holes', whose masses depend strongly on the functional, and whose real carriers often hop as small polarons, while in our tests the electrons' masses of 12 semiconductors were 8% off HSE06's."}, "notes": ["A carrier's mass is the harmonic mean over directions.", "The distance to the next band is the least at one k-point, among the states within 0.1 eV of the edge.", "Values are capped at 50 mₑ. A heavier mass is only rough, and the interpolation's noise can make it far too light.", "Coordinates of k are in the reciprocal axes of the conventional cell.", "The remaining notes are on the crystal's structure and ground state.", "The gap in r²SCAN is typically 20 to 30% too narrow, by our tests."], "values": {"electron_mass_mₑ": 0.73, "electron_masses_by_direction_mₑ": {"at 19° from the normal to the ab plane": 0.63, "at 19° from a": 0.68, "along b": 0.97}, "electron_density_of_states_mass_mₑ": 0.74, "effective_density_of_conduction_states_at_300_K_per_cm3": 1.6e+19, "conduction_bottom_at": "Γ", "distance_to_the_next_conduction_band_eV": 0.79, "hole_mass_mₑ": 8.7, "hole_masses_by_direction_mₑ": {"along b": 4.5, "along a": 8.5, "normal to the ab plane": "over 50"}, "hole_density_of_states_mass_mₑ": 13, "effective_density_of_valence_states_at_300_K_per_cm3": 1.2e+21, "valence_top_at": "zone-boundary point k = (0.5, 0.5, −0.5)", "distance_to_the_next_valence_band_eV": 0.0}, "structure": {"cell": {"a": 8.094, "b": 12.28, "c": 11.721, "beta": 92.13}, "sites": [["K", "4a", 0, 0.0326, 0], ["K", "4a", 0.0088, 0.3752, 0.0642], ["K", "4a", 0.2375, 0.387, 0.7418], ["K", "4a", 0.3688, 0.1938, 0.0368], ["H", "4a", 0.0543, 0.4633, 0.4099], ["H", "4a", 0.1242, 0.1734, 0.8315], ["H", "4a", 0.1442, 0.1961, 0.5091], ["H", "4a", 0.1813, 0.1608, 0.6365], ["H", "4a", 0.196, 0.3801, 0.3917], ["H", "4a", 0.3045, 0.3535, 0.219], ["H", "4a", 0.4577, 0.4213, 0.1933], ["H", "4a", 0.4697, 0.2583, 0.3596], ["P", "4a", 0.1419, 0.1703, 0.2897], ["P", "4a", 0.2857, 0.0194, 0.2854], ["O", "4a", 0.0162, 0.1592, 0.3838], ["O", "4a", 0.0637, 0.182, 0.1699], ["O", "4a", 0.0874, 0.2316, 0.8831], ["O", "4a", 0.1593, 0.0676, 0.7408], ["O", "4a", 0.1729, 0.4507, 0.4276], ["O", "4a", 0.1922, 0.2215, 0.5824], ["O", "4a", 0.2651, 0.2638, 0.3185], ["O", "4a", 0.3444, 0.0089, 0.9079], ["O", "4a", 0.3446, 0.4072, 0.1628], ["O", "4a", 0.4248, 0.0369, 0.2037]], "relaxed_in": "r²SCAN", "starting_structure": "a measured one from the Crystallography Open Database"}, "ground_state": {"method": "r²SCAN", "program": "dft", "energy_above_hull_meV_per_atom": 37, "magnetic_order": "none"}, "notes_on_the_results": {"notes": ["Holes, whose edge lies at the zone-boundary point k = (0.5, 0.5, −0.5): 4.48 mₑ along b, 8.54 along a and 370 normal to the ab plane, with a harmonic mean of 8.75. Their density-of-states mass, with all bands and valleys, is 13.5 mₑ. At the edge's own wavevector, the next band lies 0.14 eV lower. Among the states within 0.1 eV of the edge, that vertical distance falls to zero."]}, "run_times": {"this_property": ["r²SCAN single point with band energies, 6 runs (48 atoms, 18 k-points): from 26 s (bands at 32 k-points) to 2.1 min (bands at 320 k-points) on 16 vCPUs (AMD EPYC), summing to 7.8 min.", "BoltzTraP2, band interpolation and Boltzmann transport (48 atoms, 4 bands, 521 irreducible k-points): 10 s on 4 vCPUs (AMD EPYC).", "Together these used 2.1 vCPU-hours."]}}